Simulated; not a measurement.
{"formula": "Au2Se", "space_group": "Pn-3m", "property": "refractive index and optical absorption", "method": {"name": "r²SCAN+rVV10 by independent particles, moved to HSE06's gap, without excitons, local fields, phonons or spin–orbit coupling", "program": "dft", "known_error": "In our tests on 54 crystals with direct gaps over 1.2 eV, it missed the refractive index measured below the gap by 3% on average, while Abbe numbers were about a quarter too high, and absorption near the edge was often only half the measured."}, "notes": ["If p, d or f levels of Au form a band edge, spin–orbit coupling mixes them, which can brighten a weak or forbidden transition, though not one that parity forbids.", "The onsets share the error of HSE06's gap. In our tests on 150 semiconductors to which it gave 1 to 4 eV, HSE06 missed the measured gap by 0.3 eV on average, and was up to about 1 eV too narrow in ionic ones.", "The remaining notes are on the crystal's structure and ground state.", "The gap in r²SCAN+rVV10 is typically 20 to 30% too narrow, by our tests.", "With spin–orbit coupling a gap in r²SCAN+rVV10 is usually too narrow, so it needn't be nearer the real one than the gap without."], "caution": "Some of these results are doubtful; see the notes after them.", "structure": {"origin_choice": 2, "cell": {"a": 5.503}, "sites": [["Au", "4b", 0, 0, 0], ["Se", "2a", 0.25, 0.25, 0.25]], "relaxed_in": "r²SCAN+rVV10", "starting_structure": "a calculated one from the Alexandria database"}, "values": {"refractive_index_at_long_wavelengths": 2.55, "electronic_permittivity": 6.49, "refractive_index_at_589_nm": 2.72, "abbe_number": 12, "onset_of_direct_absorption_at_1_per_μm_eV": 3.5, "onset_above_band_gap_eV": 0.6, "onset_of_direct_absorption_at_10_per_μm_eV": 3.69, "direct_absorption_at_589_nm_per_μm": 0, "efficiency_of_an_ideal_solar_cell_0.5_μm_thick_by_direct_absorption_percent": 1.4}, "ground_state": {"method": "r²SCAN+rVV10", "program": "dft", "energy_above_hull_meV_per_atom": 166, "magnetic_order": "none"}, "notes_on_the_results": {"notes": ["Every transition is moved up by 0.74 eV, which makes the least direct gap 2.90 eV, as in HSE06. That is also its band gap.", "The transition across r²SCAN+rVV10's least direct gap, at Γ, is forbidden or nearly so: its Kane energy 2|p|²/m is under 0.01 eV. The first transition at that point whose mean Kane energy is 1 eV or more lies 0.61 eV higher.", "Direct absorption that is under 1 per μm, but can still matter in a thick piece, begins at the least direct gap of 2.90 eV.", "Up to 10 eV, the mean ε₂, smoothed by 0.1 eV, has peaks of 9.5 at 4.2 eV, 14 at 5.0 eV and 14 at 5.7 eV.", "Sunlight (AM1.5G) offers 2.4 mA/cm² above the band gap of 2.90 eV, of which a film 500 nm thick on a mirror, with no reflection at its front, absorbs 0.6. With only the radiative loss of a perfect absorber with that gap, a film's efficiency would be 1.4%.", "Spin–orbit coupling, which is left out, narrows the least direct gap by 0.28 eV, and may move the onsets by as much. The Abbe number would be lower, with the edge so near to blue light.", "The remaining notes are on the crystal's structure and ground state.", "Another structure of this formula, one built by analogy with a form of Ag₂Se, in space group Pnma, lies 38 meV per atom below the crystal."]}, "run_times": {"this_property": ["HSE06 single point with band energies (6 atoms, 54 k-points, bands at 3 k-points): 11 s on 16 vCPUs (AMD EPYC).", "r²SCAN+rVV10 single point with independent-particle optics (6 atoms, 5×5×5 k-mesh, 85 bands, k·p interpolation between the k-points): 23 s on 4 vCPUs (AMD EPYC).", "r²SCAN+rVV10 single point with independent-particle optics (6 atoms, 5×5×5 k-mesh, 1 k-point for the optics, 12 empty bands): 9 s on 4 vCPUs (AMD EPYC).", "Together these used 5.1 vCPU-minutes."]}}